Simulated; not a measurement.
{"formula": "Pb2BiF11", "space_group": "Ibam", "property": "orbital make-up of the electronic states", "method": {"name": "r²SCAN, with Löwdin's projections of the states", "program": "our DFT code", "known_error": "In our tests on 61 crystals, our DFT code and VASP agreed within 0.05 eV on a centre and 1 point on a share nine times in ten, but another choice of orbitals often changes a share by 10 to 60% of itself, and typically moves a centre by 0.1 eV, or by 0.3 for an early metal's d and 0.7 for a metal's p."}, "notes": ["Our DFT code projects the states on free atoms' orbitals, made orthogonal by Löwdin's method, and our own script averages over energy, so counts and shares are approximate.", "A shell's centre is the mean energy of the middle 80% of its filled states, over all its element's atoms, and its marks are the means around their 10% and 90% points. Its count includes its share of the bonds, so a formally empty shell has one too.", "What a shell has below the lowest energy that is counted, as in the 2s bands of N, O and F, is left out, so its count can be short.", "Energies are from the valence-band top, and states are counted down to −12 eV, or −17 for Pb 6s and Bi 6s. A shell may have gaps between its marks, so its centre is a mean and needn't be a level. Weight in a distant band can pull a mark far out, and the centre too.", "The shares of the highest filled and the lowest empty state are means over any states that are degenerate with them. Those within 0.3 eV can differ, since a flatter band nearby can outweigh that state.", "The rest of the states lies in shells that aren't named, such as most elements' outer s, or in no orbital, as between the atoms.", "These states are calculated without spin–orbit coupling, which would split Bi 6p and Pb 6p.", "The remaining notes are on the crystal's structure and ground state.", "The gap of a halide in r²SCAN is typically 25 to 35% too narrow, by our tests."], "values": {"filled_shells": {"Pb 6s": {"electrons_per_atom": 0.8, "centre_eV": -7.25, "lower_mark_eV": -8.4, "upper_mark_eV": -4.7}, "Pb 6p": {"electrons_per_atom": 0.6, "centre_eV": -4.01, "lower_mark_eV": -5.2, "upper_mark_eV": -2.5}, "Bi 6s": {"electrons_per_atom": 1.8, "centre_eV": -7.02, "lower_mark_eV": -9.2, "upper_mark_eV": -0.6}, "Bi 6p": {"electrons_per_atom": 0.9, "centre_eV": -4.06, "lower_mark_eV": -5.5, "upper_mark_eV": -2.7}, "F 2p": {"electrons_per_atom": 5.6, "centre_eV": -2.41, "lower_mark_eV": -4.7, "upper_mark_eV": -1.4}}, "shares_within_0.3_eV_of_the_valence_band_top_percent": {"F 2p": 71, "Bi 6s": 25, "Pb 6p": 1, "the rest": 3}, "shares_within_0.3_eV_of_the_conduction_band_bottom_percent": {"Pb 6s": 45, "F 2p": 36, "Bi 6p": 9, "Pb 6p": 1, "Bi 6s": 1, "the rest": 8}, "shares_of_the_highest_filled_state_percent": {"F 2p": 71, "Bi 6s": 26, "the rest": 3}, "shares_of_the_lowest_empty_state_percent": {"Pb 6s": 46, "F 2p": 34, "Bi 6p": 10, "Pb 6p": 1, "the rest": 9}}, "structure": {"cell": {"a": 7.964, "b": 10.175, "c": 10.853}, "sites": [["Pb", "8j", 0.139, 0.319, 0], ["Bi", "4a", 0, 0, 0.25], ["F", "4d", 0.5, 0, 0], ["F", "8j", 0.1271, 0.7161, 0], ["F", "16k", 0.1015, 0.1828, 0.1428], ["F", "16k", 0.2304, 0.0712, 0.3669]], "relaxed_in": "r²SCAN", "starting_structure": "a calculated one from the Alexandria database"}, "ground_state": {"method": "r²SCAN", "program": "our DFT code", "energy_above_hull_meV_per_atom": 17, "magnetic_order": "none"}, "run_times": {"this_property": ["Our DFT code, r²SCAN single point with density of states (28 atoms, 4×4×4 k-mesh, 9×9×9 k-mesh for the density of states): 2.1 min on 16 vCPUs (Intel Xeon)."]}}